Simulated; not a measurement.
{"property": "core-level binding energies and their shifts (XPS)", "surface": "hydroxylated monoclinic HfO₂(-111), with 2.3 terminal OH and 2.3 bridging OH per nm²", "species": "HfCl4 (hafnium tetrachloride), after a reaction on the surface. It is split into Cl3Hf (bonded to the surface's Hf and O) and Cl (bonded to the surface's Hf). Within the adsorbate 1 Hf–Cl bond opened. Within the slab 1 O–H bond opened and 1 O–H bond formed.", "structure_from": "r²SCAN+rVV10 in our DFT code relaxed it, after a search with a learned potential. That search was for the whole adsorbate and met this product on the way, so other products may lie lower, and the barrier to it wasn't calculated. In that functional it lies at -3.20 eV from the clean slab and the free adsorbate.", "series": ["Core levels of the products of the adsorption of compounds of Hf on hydroxylated monoclinic HfO₂(-111), with 2.3 terminal OH and 2.3 bridging OH per nm², changing the ligands", "Core levels of the products of the adsorption of the compounds MCl4 on hydroxylated monoclinic HfO₂(-111), with 2.3 terminal OH and 2.3 bridging OH per nm², changing the central atom M", "Core levels of the products of the adsorption of HfCl4 on hydroxylated crystalline oxides, changing the oxide", "Core levels of the products of the adsorption of HfCl4 on hydroxylated HfO₂, changing its form and face", "Core levels of the products of the adsorption of HfCl4 on the metals, nitrides and oxides that meet in selective deposition, changing the surface", "Core levels of the products of the adsorption of HfCl4 on monoclinic HfO₂(-111), changing how the surface is ended"], "slab": "The slab was cut from the bulk crystal, with 3 trilayers, of which the lowest is held. Water was split on it, at places that were sought with the learned potential PET-MAD and ranked in r²SCAN+rVV10. Its back has the same ending, which is held too. Here its cell has 12 H, 78 O, 37 Hf and 4 Cl in all, on 1.31 nm², which makes 0.76 of the added species per nm². A terminal OH can lean over to bridge two Hf at almost no change of energy, so an adsorbate can move it. On the like face of ZrO₂ every OH is bridging.", "definition": "A binding energy is the energy that takes one electron out of that atom's core shell, with the other electrons relaxed and the nuclei held, as in the main line of an X-ray photoelectron spectrum (XPS). It counts from the clean face's vacuum level, with the substrate's own lines held where they are on the clean face, as spectra are aligned in practice. A measured spectrum counts from the sample's Fermi level, and so lies several eV lower, so it's the distances between the lines here, the substrate's included, that compare with one. A shift is this line less the other, so that a positive one is a higher binding energy. Its initial-state part is the change in the depth of the shell's Kohn–Sham level without a hole, and its final-state part is the rest, which is negative where the hole is better screened. Satellites, multiplets and vibrations are left out.", "method": "Plane-wave PAW DFT in VASP 6.6.1, in r²SCAN, HSE06 and PBEsol, all on that one structure, with a cutoff of 450 eV, real-space projectors, Gaussian smearing of 0.05 eV, the Γ point, and the Coulomb kernel cut off across the vacuum. The PAW files are H, O, Hf_sv_GW and Cl_GW. Each energy is the difference of two self-consistent total energies, with and without the hole (ΔSCF). The hole is spherical and has no spin, and the rest of the core is frozen. The runs have no spin. The electron leaves the slab. Our own classical correction turns the thin slab, with a hole in every cell, into a thick solid with one hole. It treats the hole as a charge in a layered dielectric (after Komsa and Pasquarello, Phys. Rev. Lett. 110, 095505, 2013), whose permittivity is the slab's own answer to a field in r²SCAN. With a hole the bands' fillings are held, with few or no empty bands, so VASP's warnings of too few bands and of their order are expected. The energy is minimised until a step gains under 3 meV, or for at most 16 steps (twice, if those still gain over 30), in PBEsol from the ground state's orbitals, and then in each other functional from the last one's. That aims at the state which grows out of the ground state, though where the hole pulls an empty level down, electrons can drift into it. Charges are Bader's, from critic2, and count the hole's own. They're only a rough guide to a shift, since a hole makes its atom's basin swell, and the border between two atoms of one element moves easily. So a species' gain of Bader electrons overstates what the hole draws from the slab, most of all where its atom is bonded to the surface. A bond here is a distance within about 0.4 Å of the sum of two covalent radii.", "scale": "The calculation gives only differences, so each functional is made to match one measured line of each element, which no shift depends on: Hf 4f7/2 at 14.2 eV from the Fermi level in hafnium (as given by the X-Ray Data Booklet), with HSE06 made to match r²SCAN on HfCl4 gas instead; Cl 2p3/2 at 207.39 eV in HCl gas (as given by Beach, 1985); O 1s at 539.9 eV in H2O gas (as given by Ozaki et al., 2016). ", "known_errors": "Our lab check was on OH, water and small molecules on oxides, half of them on TiO₂. r²SCAN missed 14 measured shifts between two lines of one element in one sample by 0.30 eV on average, or 11% of their mean size (HSE06 by 0.31 eV and PBEsol by 0.29 eV), and by 1.1 at most, and had the right sign in 14 of the 14 of 0.2 eV or more. It missed 4 distances between lines of unlike elements by 0.34 eV on average, or 0.16% (HSE06 by 0.26 eV and PBEsol by 0.53 eV), and by 0.5 at most. That met our own marks. It had no case like this one, with such a species on this sort of substrate, so these values' errors may be larger. A transition metal's own line in a compound is less sure: r²SCAN missed 6 measured shifts of Ti, Cr, Fe and Co between gases by 0.45 eV on average, or 18% (HSE06 by 0.30 eV). The scale of Hf is set in a metallic crystal, and carries over to other materials less well. On such scales r²SCAN's binding energies of gases were off from measurements by -0.1 to +0.1 eV for Sn, -1.2 to -0.3 eV for Ti, -1.1 to -0.3 eV for Cr, +0.3 to +0.4 eV for Fe and +0.2 to +0.9 eV for Co (at most 0.3%), and no other element was tested. A distance between such a line and another element's has that error too, and shifts between like compounds should be surer. On the molecules by which we chose the PAW files, r²SCAN's shifts differed on average from those of all-electron PySCF, whose whole core relaxes, by 0.04 eV for Hf (2%; 3 molecules; 0.25 eV in the final-state part alone), 0.09 eV for Cl (3%; 7 molecules; 0.03 eV in the final-state part alone) and 0.03 eV for O (2%; 8 molecules; 0.05 eV in the final-state part alone). In tests on a few insulators and semiconductors, a line moved by 0.03 eV on average and 0.16 at most with the holes twice as far apart, at the same coverage (21 holes, in PBEsol); by 0.03 eV on average and 0.10 at most with a thicker slab (9 holes, in PBEsol); by 0.01 eV on average and 0.08 at most with a finer k-mesh (15 holes, in PBEsol); by 0.03 eV on average and 0.13 at most with a cutoff of 600 eV and exact projectors (9 holes, in r²SCAN). Between our thin slabs of one compound, the distance of the substrate's own lines from each other varies by up to about 0.4 eV (0.7 in SrTiO₃). No shift of a surface species from a free molecule was checked against measurements, and such a one also has the error of the face's vacuum level. The lines are for this coverage, and include the field of the species in the other cells. In three PBEsol tests outside metals, a quarter of the coverage moved a line by 0.14 to 0.37 eV, or 14 to 27% of the species' change to the vacuum level. A line also depends on its structure: bonds 0.02 Å shorter moved one molecule's Hf 4f by 0.22 eV.", "substrate": {"about": "Its own lines are of a hole on one atom near the clean slab's middle, which is only 5 Å under its outermost atoms, moved by their initial-state shifts to the mean of that element's atoms there.", "binding_energy_eV": {"Hf 4f7/2": {"r²SCAN": 21.33, "HSE06": 21.31, "PBEsol": 20.97}, "O 1s": {"r²SCAN": 535.2, "HSE06": 535.2, "PBEsol": 535.35}}, "standard_deviation_of_those_atoms'_levels_in_r²SCAN_eV": {"Hf": 0.05, "O": 0.21}, "electronic_permittivity_in_the_slab's_middle_in_r²SCAN": 4.5, "change_of_the_vacuum_level_from_the_clean_face's_in_r²SCAN_eV": 0.9}, "lines": [{"line": "Hf 4f7/2", "atom": "Hf1", "which_is": "Hf in Cl3Hf, bonded to 3 Cl, and to 3 O of the surface", "atoms_like_it_with_itself": 1, "bond_lengths_ang": {"Cl": [2.34, 2.45, 2.55], "surface O": [2.0, 2.13, 2.21]}, "height_over_the_clean_face's_outermost_heavy_atom_ang": 0.3, "binding_energy_eV": {"r²SCAN": 21.92, "HSE06": 21.92, "PBEsol": 21.52}, "shifts": [{"from": "the substrate's own line", "eV": {"r²SCAN": 0.59, "HSE06": 0.62, "PBEsol": 0.55}, "initial-state_part_in_r²SCAN_eV": 0.53, "final-state_part_in_r²SCAN_eV": 0.06}, {"from": "free HfCl4's Hf bonded to 4 Cl", "eV": {"r²SCAN": -2.35, "HSE06": -2.35, "PBEsol": -2.37}, "initial-state_part_in_r²SCAN_eV": -1.12, "final-state_part_in_r²SCAN_eV": -1.23}], "in_r²SCAN": {"bader_charge_without_and_with_the_hole_e": [2.49, 2.55], "species'_gain_of_bader_electrons_with_the_hole": 0.47, "correction_for_the_hole's_images_already_included_eV": 2.57}}, {"line": "Cl 2p3/2", "atom": "Cl2", "which_is": "Cl, bonded to Hf of the surface", "atoms_like_it_with_itself": 1, "bond_lengths_ang": {"surface Hf": [2.44]}, "height_over_the_clean_face's_outermost_heavy_atom_ang": 0.8, "binding_energy_eV": {"r²SCAN": 202.56, "HSE06": 202.53, "PBEsol": 202.65}, "shifts": [{"from": "free HfCl4's Cl bonded to Hf", "eV": {"r²SCAN": -3.57, "HSE06": -3.62, "PBEsol": -3.49}, "initial-state_part_in_r²SCAN_eV": -2.3, "final-state_part_in_r²SCAN_eV": -1.27}], "in_r²SCAN": {"bader_charge_without_and_with_the_hole_e": [-0.68, 0.05], "species'_gain_of_bader_electrons_with_the_hole": 0.24, "correction_for_the_hole's_images_already_included_eV": 2.55}}, {"line": "Cl 2p3/2", "atom": "Cl3", "which_is": "Cl in Cl3Hf, bonded to Hf, and to Hf of the surface", "atoms_like_it_with_itself": 2, "bond_lengths_ang": {"Hf": [2.45], "surface Hf": [2.79]}, "height_over_the_clean_face's_outermost_heavy_atom_ang": 0.9, "binding_energy_eV": {"r²SCAN": 203.83, "HSE06": 203.85, "PBEsol": 203.84}, "shifts": [{"from": "free HfCl4's Cl bonded to Hf", "eV": {"r²SCAN": -2.3, "HSE06": -2.3, "PBEsol": -2.3}, "initial-state_part_in_r²SCAN_eV": -1.04, "final-state_part_in_r²SCAN_eV": -1.26}], "in_r²SCAN": {"bader_charge_without_and_with_the_hole_e": [-0.67, 0.04], "species'_gain_of_bader_electrons_with_the_hole": 0.23, "range_of_the_like_atoms'_initial-state_shifts_from_this_one_eV": [0.0, 0.2], "correction_for_the_hole's_images_already_included_eV": 2.6}}, {"line": "Cl 2p3/2", "atom": "Cl4", "which_is": "Cl in Cl3Hf, bonded to Hf", "atoms_like_it_with_itself": 1, "bond_lengths_ang": {"Hf": [2.34]}, "height_over_the_clean_face's_outermost_heavy_atom_ang": 2.3, "binding_energy_eV": {"r²SCAN": 203.38, "HSE06": 203.38, "PBEsol": 203.43}, "shifts": [{"from": "free HfCl4's Cl bonded to Hf", "eV": {"r²SCAN": -2.75, "HSE06": -2.77, "PBEsol": -2.71}, "initial-state_part_in_r²SCAN_eV": -1.62, "final-state_part_in_r²SCAN_eV": -1.13}], "in_r²SCAN": {"bader_charge_without_and_with_the_hole_e": [-0.62, 0.1], "species'_gain_of_bader_electrons_with_the_hole": 0.26, "correction_for_the_hole's_images_already_included_eV": 2.78}}, {"line": "Hf 4f7/2", "atom": "Hf5", "which_is": "surface Hf bonded to 6 O, and to Cl of the species", "atoms_like_it_with_itself": 3, "bond_lengths_ang": {"O": [2.01, 2.06, 2.07, 2.16, 2.18, 2.3], "species Cl": [2.79]}, "height_over_the_clean_face's_outermost_heavy_atom_ang": -1.8, "binding_energy_eV": {"r²SCAN": 21.43, "HSE06": 21.41, "PBEsol": 21.06}, "shifts": [{"from": "the substrate's own line", "eV": {"r²SCAN": 0.1, "HSE06": 0.11, "PBEsol": 0.08}, "initial-state_part_in_r²SCAN_eV": 0.08, "final-state_part_in_r²SCAN_eV": 0.02}], "in_r²SCAN": {"bader_charge_without_and_with_the_hole_e": [2.6, 2.73], "range_of_the_like_atoms'_initial-state_shifts_from_this_one_eV": [-0.07, 0.09], "correction_for_the_hole's_images_already_included_eV": 2.35}}, {"line": "O 1s", "atom": "O6", "which_is": "surface O bonded to 3 Hf, and to Hf of the species", "atoms_like_it_with_itself": 1, "bond_lengths_ang": {"Hf": [2.16, 2.25, 2.43], "species Hf": [2.21]}, "height_over_the_clean_face's_outermost_heavy_atom_ang": -1.2, "binding_energy_eV": {"r²SCAN": 535.04, "HSE06": 535.05, "PBEsol": 535.18}, "shifts": [{"from": "the substrate's own line", "eV": {"r²SCAN": -0.17, "HSE06": -0.15, "PBEsol": -0.17}, "initial-state_part_in_r²SCAN_eV": -0.12, "final-state_part_in_r²SCAN_eV": -0.05}], "in_r²SCAN": {"bader_charge_without_and_with_the_hole_e": [-1.36, -0.84], "correction_for_the_hole's_images_already_included_eV": 2.43}}, {"line": "O 1s", "atom": "O7", "which_is": "surface O bonded to 3 Hf, and to Hf of the species", "atoms_like_it_with_itself": 1, "bond_lengths_ang": {"Hf": [2.25, 2.27, 2.3], "species Hf": [2.13]}, "height_over_the_clean_face's_outermost_heavy_atom_ang": -1.3, "binding_energy_eV": {"r²SCAN": 535.7, "HSE06": 535.71, "PBEsol": 535.8}, "shifts": [{"from": "the substrate's own line", "eV": {"r²SCAN": 0.5, "HSE06": 0.52, "PBEsol": 0.45}, "initial-state_part_in_r²SCAN_eV": 0.49, "final-state_part_in_r²SCAN_eV": 0.01}], "in_r²SCAN": {"bader_charge_without_and_with_the_hole_e": [-1.36, -0.83], "correction_for_the_hole's_images_already_included_eV": 2.41}}, {"line": "O 1s", "atom": "O8", "which_is": "surface O bonded to 2 H and Hf", "atoms_like_it_with_itself": 1, "bond_lengths_ang": {"H": [0.96, 1.0], "Hf": [2.25]}, "hydrogen_bonds": ["donated to O, 1.66 Å from the H"], "height_over_the_clean_face's_outermost_heavy_atom_ang": 0.0, "binding_energy_eV": {"r²SCAN": 538.72, "HSE06": 538.73, "PBEsol": 538.62}, "shifts": [{"from": "the substrate's own line", "eV": {"r²SCAN": 3.52, "HSE06": 3.53, "PBEsol": 3.27}, "initial-state_part_in_r²SCAN_eV": 1.68, "final-state_part_in_r²SCAN_eV": 1.84}], "in_r²SCAN": {"bader_charge_without_and_with_the_hole_e": [-1.3, -0.85], "correction_for_the_hole's_images_already_included_eV": 2.49}}, {"line": "O 1s", "atom": "O9", "which_is": "surface O bonded to 2 Hf, and to Hf of the species", "atoms_like_it_with_itself": 1, "bond_lengths_ang": {"Hf": [2.11, 2.21], "species Hf": [2.0]}, "hydrogen_bonds": ["accepted from O, 1.66 Å from the H"], "height_over_the_clean_face's_outermost_heavy_atom_ang": -0.7, "binding_energy_eV": {"r²SCAN": 535.54, "HSE06": 535.55, "PBEsol": 535.68}, "shifts": [{"from": "the substrate's own line", "eV": {"r²SCAN": 0.34, "HSE06": 0.36, "PBEsol": 0.33}, "initial-state_part_in_r²SCAN_eV": 0.19, "final-state_part_in_r²SCAN_eV": 0.15}], "in_r²SCAN": {"bader_charge_without_and_with_the_hole_e": [-1.3, -0.8], "correction_for_the_hole's_images_already_included_eV": 2.46}}], "agreement_of_the_functionals": {"shifts_whose_sign_they_agree_on": 9, "shifts_whose_sign_they_disagree_on": 0, "other_shifts_within_0.1_eV_of_zero_in_one_or_more": 1, "their_mean_span": "0.07 eV, or 4% of the shifts' mean size"}, "clean_face's_top_atoms'_binding_energies_in_r²SCAN_eV": ["O bonded to H and Hf, 0.0 Å deep: 535.96", "Hf bonded to 7 O, 1.9 Å deep: 21.28", "Hf bonded to 7 O, 2.2 Å deep: 21.59", "O bonded to H and 2 Hf, 0.6 Å deep: 536.22", "O bonded to 3 Hf, 1.3 Å deep: 534.75", "O bonded to 3 Hf, 1.2 Å deep: 535.15", "Hf bonded to 6 O, 1.9 Å deep: 21.52", "O bonded to 4 Hf, 2.8 Å deep: 535.51", "O bonded to 3 Hf, 2.0 Å deep: 534.75", "O bonded to 3 Hf, 1.7 Å deep: 535.11", "O bonded to 3 Hf, 3.2 Å deep: 535.19"], "structure": {"about": "In Å, with z along the outward normal. The atoms with lines are numbered, and the rest of the species and the slab's nearest atoms follow.", "cell_ang": [[11.87, 0.0, 0.0], [-4.945, 11.033, 0.0], [0.0, 0.0, 24.0]], "atoms": ["Hf1 0.00 0.00 0.00", "Cl2 3.93 -1.55 0.45", "Cl3 -1.34 -1.96 0.60", "Cl4 1.22 0.06 2.00", "Hf5 -1.38 -1.85 -2.19", "O6 -1.54 0.21 -1.57", "O7 0.73 -1.12 -1.65", "O8 2.18 3.63 -0.29", "O9 0.97 1.43 -1.02", "Cl -1.36 2.06 0.62", "H 2.99 3.48 0.19", "H 1.69 2.76 -0.35", "O -1.23 -1.92 -4.19", "O -2.59 -3.40 -1.60", "O -0.19 -3.54 -2.32", "Hf 1.98 0.48 -2.62", "O -3.34 -1.25 -2.94", "Hf -0.81 2.30 -1.99", "Hf 2.46 4.37 -2.40", "Hf 1.82 -3.04 -2.20", "Hf -3.85 0.65 -2.19", "Hf 4.76 -1.42 -1.84", "O 0.18 1.26 -3.48", "O 2.91 -1.37 -3.08", "H 2.26 -3.56 0.32", "O 0.48 3.81 -2.29", "H -3.36 0.21 0.38", "O 4.45 4.01 -1.64", "O -2.59 2.20 -3.08", "O -4.05 0.13 -0.29", "O 3.74 0.55 -1.60", "O 2.88 2.43 -3.05", "O 3.88 -3.43 -1.86", "O 1.58 -3.74 -0.34"]}, "run_times": ["the ground state of a slab in VASP, in PBEsol and then r²SCAN and then HSE06, with its answer to a field (131 atoms): 4,045 s on 16 vCPUs (Intel Xeon).", "a core hole of a slab in VASP, in PBEsol and then r²SCAN and then HSE06, 9 runs (131 atoms): 1,457 to 3,595 s each on 16 vCPUs (AMD EPYC, Intel Xeon)."]}